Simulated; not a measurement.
{"material": "amorphous SiO₂/largely crystalline HfO₂ with an oxide layer of 75% Al and 25% Sr", "family": "dipole layers between amorphous silica and largely crystalline hafnia", "design": {"dopant": "Al", "codopant": "Sr", "share": 25}, "added_cations_1e14_per_cm2": {"Al": 5.44, "Sr": 1.81}, "method": "Learned potentials made this structure. NEP89 quenched the two films, and PET-MAD relaxed them, and then, with every mass set to 25 u, melted the middle of the stack at 5000 K, held it at 3200 K for 4.5 ps, cooled it to 1400 K in 9 ps and then to 100 K, and relaxed it. r²SCAN at 500 eV (PAW, Γ point, dipole correction) then relaxed it for up to 12 steps, towards 0.12 eV/Å. Atoms tagged 0 stayed where the potentials put them, and those tagged 2 moved as one body. The undoped stacks' and crystalline oxides' values were calculated beforehand in the DFT code, with the same PAW files. A threshold shift is the vacuum step of a blank, which is the same stack with a layer of HfO₂, less this stack's.", "check_against_measurements": "This method missed its check: for six elements, differences between mean shifts were 0.32 V off, where 0.25 was allowed and predicting no change gives 0.44. That supports a large change's direction, and not its size. The other quantities are unchecked. Measured with Al alone, in other stacks: +40 mV for each 10¹⁴/cm² (Suarez-Segovia et al., IEEE Electron Device Letters), and +0.12 V for 0.56 nm of its oxide (Zheng et al., IEEE Transactions on Electron Devices, 2022). Measured with Sr alone, in other stacks: the most negative of five caps of unknown dose (Kirsch et al., Applied Physics Letters, 2008), whose shifts were 0.25 to 0.6 V in size (Sivasubramani et al., VLSI Symposium 2007).", "limits": "There is no silicon channel, gate metal or fixed charge, and the layer was put at the interface by hand. The potentials have no explicit long-range electrostatics. PET-MAD's energies favour large dipoles more than r²SCAN's do, so it probably exaggerates differences between layers. The slab's free faces can set its gap. The melt's height is fixed by an assumed volume for each oxide, which the added thickness mostly repeats.", "note": "This is one small glass. Its step scatters from glass to glass by 0.6 to 1.2 V, depending on the layer, so only the mean of many is a prediction. A state's shares are as the DFT code divides it among the atoms, and another division would give other shares.", "zero_of_the_shifts": "The blank only adds HfO₂ to HfO₂, which should shift nothing, yet its vacuum step lies 0.26 ± 0.05 V from that of the stack with no layer, for an unknown cause. So the zero of these shifts is unsure by about that much, and those from the blank were mostly more negative than the measured ones. This layer's mean shift is negative from the blank and positive from the stack with no layer, so the calculation doesn't show which way it moves a threshold.", "threshold_shift_of_all_cells_V": {"mean": -0.218, "standard_error": 0.081, "cells": 128, "mean_from_the_stack_with_no_layer": 0.046}, "r2SCAN": {"vacuum_step_hafnia_less_silica_eV": -2.2, "slab_gap_eV": 3.681, "highest_filled_state_shares": {"O": 0.94, "Si": 0.01, "Hf": 0.03, "Al": 0.01, "Sr": 0.02}, "lowest_empty_state_shares": {"O": 0.39, "Si": 0.0, "Hf": 0.6, "Al": 0.0, "Sr": 0.0}, "threshold_shift_V": 0.409, "largest_force_left_eV_per_angstrom": 0.044, "dopants": {"Al": {"effective_coordination_number": 4.56, "oxygen_bond_angstrom": 1.818, "share_of_its_oxygens_on_Si": 0.43, "share_of_its_oxygens_on_Hf": 0.62}, "Sr": {"effective_coordination_number": 6.39, "oxygen_bond_angstrom": 2.633, "share_of_its_oxygens_on_Si": 0.62, "share_of_its_oxygens_on_Hf": 0.54}}, "Si_O_Si_bridges": 42, "oxygens_on_one_Si": 13, "O_O_bonds": 0}, "structure_from_the_learned_potentials": {"cell_angstrom": [10.5, 10.5, 28.0], "elements": "O O Si O Si O Si O O O O Si O Si O O Si O O O O O O Si O O O O Si O O O Si Si Si O O Si O O Si O Si O O Si Si O O Si O Si Si O Si Si O O O O O O O O O O O Si O O Si Si Hf O O Hf O Hf Hf O O O O O O Hf O Hf O O O O O Hf Hf O Hf Hf O O Hf Hf O O Hf Hf Hf O O Hf O Hf O O O O O O Hf Hf O O O Hf O Hf O O O O O O O O O O O O Hf O O O Hf Hf Al O Al Sr O O O O Al O Sr Al O O Al O O O Al", "tags": "1110001100010010101011111100111101111010010011000101000010111001101101012222221122122222112122221221112112112121112222121212112111211111211211211111111111111111111", "positions_angstrom": [[6.608, 3.128, 10.619], [2.79, 6.255, 11.513], [2.138, 7.645, 11.062], [10.055, 2.446, 8.876], [4.059, 4.326, 5.926], [10.076, 6.903, 7.717], [3.323, 6.953, 15.698], [8.096, 1.542, 12.2], [9.13, 8.247, 5.839], [6.52, 6.773, 7.68], [8.006, 0.011, 5.771], [8.004, 7.378, 14.68], [5.602, 4.932, 5.86], [1.937, 6.441, 5.618], [1.423, 7.523, 9.62], [5.473, 0.71, 6.508], [8.65, 5.303, 11.028], [7.048, 4.171, 7.912], [8.882, 6.782, 11.761], [9.766, 10.467, 7.624], [9.012, 0.365, 10.058], [5.237, 8.06, 9.335], [3.368, 8.757, 11.125], [3.387, 1.144, 9.399], [4.849, 4.834, 9.485], [8.579, 9.426, 12.175], [3.003, 5.303, 5.08], [2.064, 6.485, 7.243], [9.07, 0.389, 11.665], [8.302, 4.177, 12.132], [3.781, 2.67, 9.739], [7.334, 5.53, 10.107], [3.913, 1.186, 6.352], [7.499, 8.282, 11.759], [6.416, 4.312, 9.512], [5.916, 9.027, 11.658], [1.033, 8.168, 12.108], [9.46, 9.825, 6.134], [9.912, 4.81, 10.12], [7.665, 1.368, 7.965], [1.809, 9.397, 5.875], [7.687, 8.103, 10.078], [6.841, 5.403, 6.857], [6.835, 9.361, 7.884], [7.11, 7.645, 13.336], [0.402, 3.559, 9.804], [6.793, 7.977, 8.739], [0.389, 10.054, 5.35], [3.007, 0.001, 5.643], [4.804, 9.122, 10.434], [3.948, 2.685, 5.633], [3.454, 4.093, 8.978], [1.074, 7.456, 8.078], [0.328, 6.162, 5.313], [9.141, 1.09, 8.64], [9.542, 6.713, 6.191], [2.648, 1.443, 12.658], [3.537, 4.511, 7.406], [4.576, 0.118, 9.823], [5.518, 2.159, 12.741], [1.806, 4.19, 9.21], [3.166, 1.264, 7.798], [1.465, 8.93, 7.438], [0.829, 2.859, 11.214], [4.059, 8.351, 15.984], [2.218, 7.992, 5.113], [0.124, 0.585, 12.144], [7.092, 2.862, 12.282], [8.254, 5.712, 6.077], [2.017, 0.752, 10.188], [6.946, 0.243, 7.014], [1.43, 1.385, 11.59], [9.787, 8.781, 22.483], [2.783, 2.284, 20.914], [8.032, 4.688, 22.91], [8.036, 0.874, 21.395], [9.781, 2.286, 20.911], [4.534, 0.874, 21.398], [4.732, 4.989, 17.674], [6.458, 9.453, 17.843], [2.784, 7.531, 20.898], [1.035, 9.926, 22.915], [9.991, 6.705, 17.212], [8.038, 9.93, 22.916], [9.785, 5.004, 21.095], [6.286, 8.782, 22.487], [6.284, 10.258, 21.105], [1.037, 6.119, 21.378], [9.654, 7.513, 14.367], [7.881, 0.869, 15.409], [4.532, 9.929, 22.92], [7.989, 1.148, 19.118], [9.79, 7.532, 20.895], [2.786, 3.537, 22.496], [6.284, 3.54, 22.491], [8.033, 2.244, 22.867], [2.862, 2.323, 18.769], [9.783, 3.538, 22.493], [9.786, 10.258, 21.099], [6.194, 6.487, 17.426], [4.62, 10.294, 17.13], [6.17, 1.842, 15.029], [4.536, 2.242, 22.871], [4.609, 3.604, 19.141], [6.063, 7.811, 18.835], [1.035, 0.873, 21.393], [9.723, 2.617, 18.774], [2.406, 6.647, 17.073], [1.035, 7.483, 22.853], [8.004, 5.373, 17.453], [1.035, 4.682, 22.911], [0.933, 5.029, 17.358], [5.076, 0.102, 15.174], [0.784, 9.219, 16.032], [6.285, 5.005, 21.09], [8.038, 7.489, 22.849], [6.28, 2.284, 20.911], [2.787, 5.002, 21.097], [2.638, 7.638, 18.877], [8.036, 6.122, 21.376], [4.426, 6.355, 19.241], [4.536, 4.686, 22.912], [9.42, 9.131, 17.912], [2.785, 8.78, 22.486], [1.063, 1.161, 19.313], [8.039, 0.04, 17.15], [1.031, 2.239, 22.868], [4.211, 8.835, 18.639], [8.157, 6.737, 19.113], [9.852, 1.223, 17.292], [6.287, 7.535, 20.897], [6.07, 1.382, 17.141], [0.952, 6.315, 19.264], [3.039, 3.81, 17.238], [1.353, 4.454, 15.51], [0.493, 5.528, 12.997], [4.539, 7.488, 22.849], [4.18, 2.636, 15.017], [6.337, 2.527, 18.818], [2.785, 10.256, 21.102], [6.381, 3.973, 17.185], [4.549, 1.083, 19.214], [4.536, 6.121, 21.376], [0.829, 10.359, 17.636], [9.958, 7.614, 18.941], [1.094, 8.832, 18.958], [9.885, 8.194, 16.153], [4.085, 9.147, 13.6], [7.238, 3.178, 13.977], [2.74, 0.72, 17.331], [1.036, 3.584, 18.78], [3.079, 4.165, 13.459], [3.086, 4.006, 15.341], [8.095, 8.555, 15.835], [9.559, 4.0, 14.327], [3.87, 2.594, 13.211], [2.673, 6.959, 14.23], [9.608, 4.092, 17.103], [2.23, 5.63, 13.039], [7.914, 5.917, 15.409], [4.156, 5.516, 15.718], [8.031, 3.793, 19.037], [10.335, 7.119, 12.784]]}, "structure_after_r2SCAN": {"cell_angstrom": [10.5, 10.5, 28.0], "elements": "O O Si O Si O Si O O O O Si O Si O O Si O O O O O O Si O O O O Si O O O Si Si Si O O Si O O Si O Si O O Si Si O O Si O Si Si O Si Si O O O O O O O O O O O Si O O Si Si Hf O O Hf O Hf Hf O O O O O O Hf O Hf O O O O O Hf Hf O Hf Hf O O Hf Hf O O Hf Hf Hf O O Hf O Hf O O O O O O Hf Hf O O O Hf O Hf O O O O O O O O O O O O Hf O O O Hf Hf Al O Al Sr O O O O Al O Sr Al O O Al O O O Al", "tags": "1110001100010010101011111100111101111010010011000101000010111001101101012222221122122222112122221221112112112121112222121212112111211111211211211111111111111111111", "positions_angstrom": [[6.657, 3.097, 10.514], [2.912, 6.216, 11.264], [2.255, 7.643, 10.983], [10.055, 2.446, 8.876], [4.059, 4.326, 5.926], [10.076, 6.903, 7.717], [3.413, 6.752, 15.427], [8.272, 1.605, 12.114], [9.13, 8.247, 5.839], [6.52, 6.773, 7.68], [8.006, 0.011, 5.771], [8.095, 7.18, 14.37], [5.602, 4.932, 5.86], [1.937, 6.441, 5.618], [1.41, 7.582, 9.618], [5.473, 0.71, 6.508], [8.684, 5.294, 10.903], [7.048, 4.171, 7.912], [9.124, 6.697, 11.545], [9.766, 10.467, 7.624], [9.08, 0.314, 10.035], [5.254, 8.084, 9.387], [3.404, 8.804, 11.161], [3.391, 1.144, 9.378], [4.855, 4.815, 9.481], [8.598, 9.44, 12.178], [3.003, 5.303, 5.08], [2.064, 6.485, 7.243], [9.137, 0.356, 11.633], [8.313, 4.175, 12.018], [3.758, 2.667, 9.777], [7.32, 5.549, 10.065], [3.913, 1.186, 6.352], [7.441, 8.416, 11.681], [6.423, 4.324, 9.475], [5.988, 9.215, 11.619], [1.192, 8.094, 12.129], [9.46, 9.825, 6.134], [9.904, 4.767, 9.972], [7.665, 1.368, 7.965], [1.809, 9.397, 5.875], [7.713, 8.11, 10.065], [6.841, 5.403, 6.857], [6.835, 9.361, 7.884], [7.202, 7.471, 13.05], [0.412, 3.542, 9.757], [6.793, 7.977, 8.739], [0.389, 10.054, 5.35], [3.007, 0.001, 5.643], [4.836, 9.184, 10.472], [3.948, 2.685, 5.633], [3.46, 4.091, 8.977], [1.074, 7.456, 8.078], [0.328, 6.162, 5.313], [9.141, 1.09, 8.64], [9.542, 6.713, 6.191], [2.651, 1.346, 12.556], [3.537, 4.511, 7.406], [4.58, 0.146, 9.805], [5.608, 1.955, 12.483], [1.818, 4.169, 9.197], [3.166, 1.264, 7.798], [1.465, 8.93, 7.438], [0.799, 2.818, 11.186], [3.955, 8.168, 15.962], [2.218, 7.992, 5.113], [0.2, 0.496, 12.14], [7.151, 2.836, 12.138], [8.254, 5.712, 6.077], [1.988, 0.727, 10.097], [6.946, 0.243, 7.014], [1.425, 1.349, 11.49], [9.88, 8.551, 22.087], [2.876, 2.054, 20.518], [8.125, 4.458, 22.514], [8.128, 0.643, 20.998], [9.874, 2.056, 20.515], [4.627, 0.643, 21.002], [4.847, 4.75, 17.322], [6.564, 9.217, 17.47], [2.876, 7.301, 20.502], [1.128, 9.695, 22.519], [10.109, 6.488, 16.844], [8.131, 9.7, 22.519], [9.878, 4.774, 20.699], [6.378, 8.552, 22.091], [6.376, 10.028, 20.709], [1.129, 5.889, 20.982], [9.756, 7.306, 14.118], [7.902, 0.522, 14.925], [4.624, 9.699, 22.524], [8.093, 0.918, 18.748], [9.883, 7.302, 20.499], [2.878, 3.307, 22.1], [6.377, 3.31, 22.095], [8.126, 2.014, 22.471], [2.941, 2.121, 18.382], [9.876, 3.308, 22.097], [9.879, 10.028, 20.703], [6.283, 6.264, 17.059], [4.701, 10.087, 16.867], [6.192, 1.509, 14.634], [4.629, 2.012, 22.475], [4.705, 3.36, 18.776], [6.165, 7.59, 18.466], [1.128, 0.642, 20.997], [9.787, 2.381, 18.383], [2.443, 6.354, 16.731], [1.128, 7.253, 22.457], [8.089, 5.154, 17.07], [1.128, 4.452, 22.515], [1.017, 4.78, 17.005], [4.91, -0.126, 14.902], [0.899, 9.067, 15.588], [6.378, 4.775, 20.694], [8.13, 7.259, 22.453], [6.373, 2.054, 20.514], [2.88, 4.772, 20.701], [2.796, 7.443, 18.456], [8.128, 5.892, 20.98], [4.516, 6.123, 18.85], [4.629, 4.456, 22.515], [9.566, 8.907, 17.525], [2.877, 8.55, 22.089], [1.117, 0.932, 18.921], [8.113, -0.212, 16.699], [1.123, 2.009, 22.472], [4.369, 8.658, 18.48], [8.269, 6.51, 18.726], [9.906, 0.993, 16.87], [6.38, 7.305, 20.501], [6.227, 1.135, 16.75], [1.054, 6.099, 18.89], [3.124, 3.612, 16.9], [1.446, 4.182, 15.165], [0.673, 5.35, 12.756], [4.631, 7.258, 22.453], [4.251, 2.449, 14.723], [6.45, 2.293, 18.43], [2.878, 10.026, 20.706], [6.491, 3.748, 16.854], [4.645, 0.862, 18.793], [4.628, 5.891, 20.98], [0.894, 10.162, 17.289], [10.089, 7.362, 18.559], [1.233, 8.611, 18.549], [10.006, 7.993, 15.814], [2.74, 9.445, 13.787], [7.193, 3.081, 13.831], [2.788, 0.521, 16.965], [1.118, 3.343, 18.424], [3.264, 4.052, 13.14], [3.186, 3.826, 15.012], [8.191, 8.352, 15.527], [9.697, 3.728, 13.987], [3.988, 2.459, 12.925], [2.741, 6.828, 13.989], [9.687, 3.856, 16.735], [2.395, 5.505, 12.758], [7.999, 5.717, 15.076], [4.267, 5.338, 15.392], [8.13, 3.559, 18.69], [10.488, 6.92, 12.574]]}, "run_times": ["melt and quench of 2 cells with the learned potential PET-MAD, 64 runs (163 atoms): 3,071 to 5,896 s each on 4 vCPUs (AMD EPYC, Intel Xeon).", "r²SCAN relaxation, 128 runs (163 atoms): 116 to 960 s each on 16 vCPUs (AMD EPYC, Intel Xeon).", "HSE06 single point, 4 runs (163 atoms): 497 to 855 s each on 16 vCPUs (AMD EPYC, Intel Xeon)."]}